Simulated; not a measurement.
{"formula": "YbAgGe", "space_group": "P-62m", "property": "relaxed structure and ground state", "method": {"name": "RPBE", "program": "dft", "in_general": "The crystal is relaxed with density functional theory in a plane-wave PAW code, using RPBE, a GGA functional, with spin. DFT starts from a learned potential's guess (PET-MAD or PET-OMat) where that lies near the starting structure, and from the starting structure too where the guess goes far. A few collinear magnetic orders are tried wherever a moment survives, and the relaxation keeps the starting symmetry unless such an order lowers it. All this is at 0 K, for perfectly ordered crystals, without zero-point energy, spin–orbit coupling, a Hubbard U or long-range dispersion forces."}, "notes": ["Yb's 4f electrons are in the valence. Functionals often place such levels poorly, and we haven't tested RPBE on them."], "values": {"volume_Å3_per_atom": 22.05, "density_g_per_cm3": 8.87, "formation_energy_eV_per_atom": -0.461, "band_gap_eV": 0.0, "magnetic_order": "none"}, "structure": {"cell": {"a": 7.28, "c": 4.324}, "sites": [["Yb", "3f", 0.4207, 0, 0], ["Ag", "3g", 0.7532, 0, 0.5], ["Ge", "1a", 0, 0, 0], ["Ge", "2d", "1/3", "2/3", 0.5]], "relaxed_in": "RPBE", "starting_structure": "a measured one from the Crystallography Open Database", "before_relaxation": {"space_group": "P-62m", "cell": {"a": 7.052, "c": 4.139}, "sites": [["Yb", "3f", 0.4184, 0, 0], ["Ag", "3g", 0.7499, 0, 0.5], ["Ge", "1a", 0, 0, 0], ["Ge", "2d", "1/3", "2/3", 0.5]]}}, "measured": ["Measured at an unlisted temperature: a = 7.052 Å and c = 4.139 Å (Zeitschrift für Kristallographie 212, 58, 1997; COD 8103393). The relaxed volume is 11.3% larger. In the measured cell, the relaxed fractional coordinates put every atom within 0.03 Å of its measured place."], "notes_on_the_results": {"notes": ["Relaxed YbAgGe: space group P-62m, 9 atoms in the primitive cell, 22.05 Å³ per atom, 8.87 g/cm³", "Neighbours: Yb has 5 Ge (1 at 3.06 and 4 at 3.07 Å), 6 Ag (2 at 3.25 and 4 at 3.43 Å) and 4 Yb at 3.77 Å. Ag has 4 Ge (2 at 2.80 and 2 at 2.81 Å), 2 Ag at 3.11 Å and 6 Yb (2 at 3.25 and 4 at 3.43 Å). Ge1 has 6 Ag at 2.81 Å and 3 Yb at 3.06 Å. Ge2 has 3 Ag at 2.80 Å and 6 Yb at 3.07 Å.", "Formation energy: −0.461 eV per atom, from fcc Yb (space group Fm-3m), fcc Ag (space group Fm-3m) and Ge (space group Fd-3m).", "Magnetism: no moments. No lower state came from starting with parallel or opposed spins.", "Band gap (RPBE): none, so it is a metal. The density of states at the Fermi level, averaged over about 0.1 eV, is 1.22 per eV per atom."]}, "run_times": {"this_calculation": ["RPBE single point, 9 runs: from 7 s (9 atoms, 288 k-points, light settings) to 2.6 min (9 atoms, 200 k-points, spin-polarised, light settings) on 4 vCPUs, summing to 7.9 min.", "RPBE single point, 3 runs (18 atoms, 144 k-points, spin-polarised, light settings): 50 to 69 s each on 16 vCPUs (AMD EPYC), summing to 2.8 min.", "RPBE relaxation (9 atoms, 225 k-points, 5 steps): 70 s on 4 vCPUs (AMD EPYC).", "RPBE single point with band energies (9 atoms, 324 k-points, bands at 116 k-points): 99 s on 4 vCPUs (Intel Xeon).", "Together these used 88 vCPU-minutes."]}}